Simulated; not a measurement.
{"formula": "Ba3CuPtO6", "space_group": "C2/c", "property": "band gap", "method": {"name": "HSE06, without phonons or spin–orbit coupling, but for the values that name the coupling", "program": "dft", "known_error": "In our tests on nine magnetic oxides of copper, HSE06's gap was always wider than the measured one, by 1.4 eV on average."}, "notes": ["Excitations within a partly filled d shell can absorb light far below this gap.", "That is with the moments along c, and is only an estimate, since a magnet's band edges may be other states in the two methods.", "Coordinates of k are in the reciprocal axes of the conventional cell.", "The remaining notes are on the crystal's structure and ground state.", "r²SCAN can choose the wrong magnetic order, or give one to a crystal that really has none."], "structure": {"cell": {"a": 9.676, "b": 10.235, "c": 6.987, "beta": 93.34}, "sites": [["Ba", "4e", 0, 0.1, 0.25], ["Ba", "8f", 0.1822, 0.4246, 0.3781], ["Cu", "4e", 0, 0.6967, 0.25], ["Pt", "4c", 0.25, 0.25, 0], ["O", "8f", 0.0586, 0.3301, 0.0255], ["O", "8f", 0.1495, 0.0791, 0.9257], ["O", "8f", 0.2041, 0.312, 0.7251]], "relaxed_in": "r²SCAN", "starting_structure": "a guess, made by putting other elements into another crystal's structure, and relaxing or resizing it with learned potentials"}, "values": {"band_gap_eV": 3.22, "gap_type": "indirect", "valence_top_at": "Γ", "conduction_bottom_at": "zone-boundary point k = (0, 1, 0.5)", "least_direct_gap_eV": 3.25, "least_direct_gap_at": "Γ", "band_gap_with_spin_orbit_eV": 3.17, "sizes_of_the_largest_moments_within_atomic_spheres_μB": {"Cu": 0.71}}, "ground_state": {"method": "r²SCAN", "program": "dft", "energy_above_hull_meV_per_atom": 0, "band_gap_eV": 1.34, "band_gap_with_spin_orbit_eV": 1.28, "magnetic_order": "antiferromagnetic"}, "notes_on_the_results": {"notes": ["The gap with spin–orbit coupling is HSE06's, less the 0.05 eV that the coupling takes from the gap in r²SCAN on this structure."]}, "run_times": {"this_property": ["HSE06 single point with band energies (22 atoms, 3×3×3 k-mesh, bands at 6 k-points, spin-polarised): 2.5 min on 16 vCPUs (AMD EPYC)."]}}